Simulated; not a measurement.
{"formula": "C22H26CdN8O6", "space_group": "P-1", "property": "effective masses", "method": {"name": "r²SCAN+rVV10 without spin–orbit coupling or phonons, as the bare bands' conductivity masses, averaged over each edge's carriers at 300 K", "program": "The DFT code and BoltzTraP2 26.3.1"}, "notes": ["A carrier's mass is the harmonic mean over directions.", "The distance to the next band is the least at one k-point, among the states within 0.1 eV of the edge.", "A density-of-states mass gives the effective density of states at 300 K, and can lie under the conductivity mass where a band isn't parabolic.", "Values are capped at 50 mₑ. A heavier mass is only rough, and the interpolation's noise can make it far too light.", "Coordinates of k are in the reciprocal axes of the conventional cell.", "The remaining notes are on the crystal's structure and ground state.", "In a crystal of molecules, the gap in r²SCAN+rVV10 was typically 35 to 45% narrower than by G₀W₀ in our tests."], "caution": "Some of these results are doubtful; see the notes after them.", "structure": {"cell": {"a": 7.92, "b": 8.931, "c": 9.588, "alpha": 111.59, "beta": 112.72, "gamma": 93.4}, "sites": [["Cd", "1a", 0, 0, 0], ["C", "2i", 0.1057, 0.7357, 0.7119], ["C", "2i", 0.2359, 0.6182, 0.7005], ["C", "2i", 0.2512, 0.8566, 0.4593], ["C", "2i", 0.2683, 0.74, 0.9816], ["C", "2i", 0.2556, 0.7049, 0.3493], ["C", "2i", 0.3677, 0.8934, 0.1404], ["C", "2i", 0.3849, 0.6879, 0.8814], ["C", "2i", 0.4138, 0.6373, 0.3893], ["C", "2i", 0.4112, 0.9374, 0.6104], ["C", "2i", 0.43, 0.1301, 0.3471], ["C", "2i", 0.4279, 0.2822, 0.4586], ["O", "2i", 0.1307, 0.1182, 0.8626], ["O", "2i", 0.1481, 0.3756, 1.0134], ["O", "2i", 0.234, 0.3144, 0.8139], ["N", "2i", 0.0883, 0.7596, 0.8671], ["N", "2i", 0.1706, 0.2707, 0.8978], ["N", "2i", 0.2948, 0.0211, 0.1899], ["N", "2i", 0.4564, 0.087, 0.745], ["H", "2i", -0.016, 0.668, 0.8423], ["H", "2i", 0.033, 0.3098, 0.3939], ["H", "2i", 0.1692, 0.8551, 0.7259], ["H", "2i", 0.1298, 0.9096, 0.4277], ["H", "2i", 0.1356, 0.6373, 0.2287], ["H", "2i", 0.1616, 0.4927, 0.6634], ["H", "2i", 0.2348, 0.6397, 0.0135], ["H", "2i", 0.2943, 0.6162, 0.6139], ["H", "2i", 0.308, 0.3367, 0.4275], ["H", "2i", 0.3709, 0.1682, 0.7581], ["H", "2i", 0.4109, 0.5194, 0.2986], ["H", "2i", 0.4864, 0.796, 0.9095], ["H", "2i", 0.4606, 0.5975, 0.911]], "relaxed_in": "r²SCAN+rVV10", "starting_structure": "a measured one from the Crystallography Open Database"}, "values": {"electron_mass_mₑ": 29, "electron_masses_by_direction_mₑ": {"at 11° from a": 16, "at 14° from the normal to the ac plane": 33, "at 16° from the normal to the ab plane": "over 50"}, "electron_density_of_states_mass_mₑ": 15, "effective_density_of_conduction_states_at_300_K_per_cm3": 1.4e+21, "conduction_bottom_at": "zone-boundary point k = (0, 0.5, −0.5)", "distance_to_the_next_conduction_band_eV": 0.01, "hole_mass_mₑ": 11, "hole_masses_by_direction_mₑ": {"at 2° from b": 4.0, "at 19° from c": "over 50", "at 2° from the normal to the bc plane": "over 50"}, "hole_density_of_states_mass_mₑ": 10, "effective_density_of_valence_states_at_300_K_per_cm3": 7.9e+20, "valence_top_at": "zone-boundary point k = (0.5, 0, 0)", "distance_to_the_next_valence_band_eV": 0.2}, "ground_state": {"method": "r²SCAN+rVV10", "program": "dft", "energy_above_hull_meV_per_atom": 274, "magnetic_order": "none"}, "notes_on_the_results": {"notes": ["Electrons, whose edge lies at the zone-boundary point k = (0, 0.5, −0.5): 16.0 mₑ at 11° from a, 33.0 at 14° from the normal to the ac plane and 100 at 16° from the normal to the ab plane, with a harmonic mean of 29.2. Their density-of-states mass, with all bands and valleys, is 14.6 mₑ. At the edge's own wavevector, the next band lies 0.18 eV higher. Among the states within 0.1 eV of the edge, that vertical distance falls to about 0.01 eV.", "Holes, whose edge lies at the zone-boundary point k = (0.5, 0, 0): 4.05 mₑ at 2° from b, 54 at 19° from c and 330 at 2° from the normal to the bc plane, with a harmonic mean of 11.2. Their density-of-states mass, with all bands and valleys, is 9.97 mₑ. At the edge's own wavevector, the next band lies 0.24 eV lower. Among the states within 0.1 eV of the edge, that vertical distance falls to about 0.20 eV.", "HSE06 puts the valence top at Γ, so the holes' masses may differ from these.", "The remaining notes are on the crystal's structure and ground state.", "Its volume ends 7% smaller than in the measured structure from which it began. The calculation leaves out thermal and zero-point expansion."], "on_the_method": {"known_error": "We have no test on crystals of molecules or on bands as narrow as its electrons' and holes', whose masses depend strongly on the functional, and whose real carriers often hop as small polarons."}}, "run_times": {"this_property": ["r²SCAN+rVV10 single point with band energies, 5 runs (63 atoms, 3×3×3 k-mesh): from 25 s (bands at 1 k-point) to 71 s (bands at 320 k-points) on 16 vCPUs, summing to 3.6 min.", "BoltzTraP2, band interpolation and Boltzmann transport (63 atoms, 7 bands, 301 irreducible k-points): 3 s on 4 vCPUs (AMD EPYC).", "Together these used 58 vCPU-minutes."]}}